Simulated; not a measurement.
{"reaction": "W(NtBu)2Br2 → W(NtBu)2Br + Br", "what": "Loss of Br from dibromobis(tert-butylimido)tungsten as a radical, in the gas", "ligands": {"NtBu": "tert-butylimido"}, "about": "Each species is calculated as one uncharged molecule in vacuum, in its lowest form found, whatever its form in a real solid, liquid or vapour. Molecules are chosen to fill series, and some have never been made.", "series": ["Loss of X from W(NtBu)2X2 as a radical, in the gas"], "method": {"program": "The DFT code, in Gaussian basis sets, with all electrons and scalar relativity (X2C).", "structures": "Shapes, conformers and spins were searched with the learned potential OrbMol-v2. The lowest few of each spin were then relaxed in PBE0-D3(BJ), which also gave the harmonic vibrations. That used x2c-TZVPPall on C and H, and the energies' basis on other atoms.", "energies": "Single points on those structures, each with a search for lower electronic states, in x2c-TZVPPall (quadruple zeta from K on) with added diffuse functions, and with no counterpoise correction. Open shells are unrestricted, and so is a singlet where that lowers it. Each species has the spin that is lowest in ωB97M-V, which is the main method. ωB97M(2) is a double hybrid. Its second-order term can fail badly for a partly filled d shell, above all in the first row.", "thermal_terms": "An ideal gas at 1 bar, of rigid rotors with PBE0-D3(BJ)'s unscaled harmonic vibrations. The entropy of modes under about 100 cm⁻¹ is damped by Grimme's formula. Only one conformer counts, so entropies and free energies of floppy molecules are rough. All the methods share these terms, and the spin–orbit shift.", "charges_and_bond_orders": "Intrinsic charges and spin populations come from the DFT code's own form of intrinsic atomic orbitals, and bond orders are Wiberg–Mayer indices in similar orbitals.", "spin_orbit_coupling": "Its shift is that of self-consistent two-component PBE0, in a triple-zeta basis with spin–orbit core potentials on heavy atoms. A light degenerate radical has its first-order lowering instead, and a free F, Cl or Br atom has its hydride's shift plus that lowering (an atom's from the DFT code's built-in PBE atom)."}, "check_against_measurements": "On 30 measured transition metals' bond enthalpies (nearly all to F, Cl or methyl, and none of them to Zr or Hf), ωB97M-V is off by a mean of 18 kJ/mol (4.8%), and passes the marks that were set beforehand. Its changes between like molecules are 23% off, and 47 of the 49 clear ones have the right sign. The other methods' mean errors are PBE0-D3(BJ) 3.7%, r²SCAN-D4 6.2%, ωB97M(2) 5.3%, CCSD(T) 3.8% on 25. CCSD(T)'s leaves out 1 case with a free Cu atom or opposed spins, withheld by a rule made after this check showed that such values can be far off.", "check_of_the_search": "Of 139 random reactions that were searched again, with 2.5 times the effort and other random starts, 0 of 263 species and 2 of 32 saddles came out over 4 kJ/mol lower. The largest fall in a barrier was 41 kJ/mol (13%). The reaction enthalpies moved by a mean of 0.1 kJ/mol (0.04%). That leaves out 1 whose repeat hadn't ended.", "products_less_reactants": {"enthalpy_at_298_K_kJ_per_mol": {"ωB97M-V": 363.7, "PBE0-D3(BJ)": 381.5, "r²SCAN-D4": 386.8, "ωB97M(2)": 389.5}, "agreement": "The 4 values agree on its sign. They span 26 kJ/mol, or 7% of ωB97M-V's.", "its_parts_kJ_per_mol": {"ωB97M-V electronic energy": 382.2, "spin–orbit shift": -16.0, "PBE0-D3(BJ) zero-point energy": -4.1, "heating to 298 K": 1.6}, "PBE0-D3(BJ)_entropy_at_298_K_J_per_mol_K": 160, "ωB97M-V_Gibbs_energy_at_1_bar_kJ_per_mol": {"298 K": 316, "500 K": 283, "700 K": 249}, "D3(BJ)_dispersion's_part_of_PBE0's_value_kJ_per_mol": 14.9}, "the_broken_bond_in_PBE0-D3(BJ)": {"ligand": "Br", "distances_Å": {"W–Br": 2.43}, "bond_order": 0.83, "relaxed_force_constant_N_per_m": 222, "ligand's_intrinsic_charge_e": -0.35, "ligand's_Bader_charge_e": -0.52, "electronic_energy_to_part_the_unrelaxed_fragments_kJ_per_mol": 422, "their_relaxation_afterwards_kJ_per_mol": {"the rest": -23, "the ligand": 0}}, "ceilings_on_the_rate": {"method": "A rough ceiling, as no path was searched: the equilibrium constant, times the rate at which the two products would rejoin if every collision of hard spheres 5 Å across did so, and at most kT/h. A barrier to rejoining, a change of spin or the need to line up makes the real rate lower, perhaps by powers of ten. It's the forward rate alone, in the high-pressure limit, so a small molecule at a reactor's pressure can be far slower, and a surface far faster. The rates aren't checked against measurements, and an error of 10 kJ/mol changes one 8-fold at 300 °C. The methods share their entropies, whose error can be tenfold too, and isn't in the spread.", "200 °C": {"log10_of_the_rate_per_s": {"ωB97M-V": -22.0, "PBE0-D3(BJ)": -24.0, "r²SCAN-D4": -24.6, "ωB97M(2)": -24.9}, "spread_across_methods_in_powers_of_ten": 2.8, "in_ωB97M-V": {"set_by": "the products' parting", "ΔH_kJ_per_mol": 363, "log10_of_the_prefactor_of_exp(−ΔH/RT)_per_s": 18.1}}, "300 °C": {"log10_of_the_rate_per_s": {"ωB97M-V": -15.0, "PBE0-D3(BJ)": -16.6, "r²SCAN-D4": -17.1, "ωB97M(2)": -17.4}, "spread_across_methods_in_powers_of_ten": 2.3, "in_ωB97M-V": {"set_by": "the products' parting", "ΔH_kJ_per_mol": 363, "log10_of_the_prefactor_of_exp(−ΔH/RT)_per_s": 18.1}}, "400 °C": {"log10_of_the_rate_per_s": {"ωB97M-V": -10.1, "PBE0-D3(BJ)": -11.5, "r²SCAN-D4": -11.9, "ωB97M(2)": -12.1}, "spread_across_methods_in_powers_of_ten": 2.0, "in_ωB97M-V": {"set_by": "the products' parting", "ΔH_kJ_per_mol": 363, "log10_of_the_prefactor_of_exp(−ΔH/RT)_per_s": 18.0}}}, "species": [{"species": "W(NtBu)2Br2", "name": "dibromobis(tert-butylimido)tungsten", "formula": "C8H18Br2N2W", "spin": "singlet", "starts_relaxed": {"by the learned potential": 32, "by DFT, until clearly higher": 2}, "in_PBE0-D3(BJ)": {"bonds_to_the_centre": [{"ligand": "NtBu", "count": 2, "distances_Å": {"W–N": 1.732}, "bond_order": 1.93, "relaxed_force_constant_N_per_m": 777, "ligand's_intrinsic_charge_e": -0.29}, {"ligand": "Br", "count": 2, "distances_Å": {"W–Br": 2.43}, "bond_order": 0.83, "relaxed_force_constant_N_per_m": 222, "ligand's_intrinsic_charge_e": -0.35}], "angles_degrees": {"Br–W–Br": [118], "Br–W–N": [107], "N–W–N": [111]}, "centre's_charge_e": {"intrinsic": 1.27, "Bader": 2.31}, "dipole_moment_D": 3.63, "highest_filled_level_eV": -7.08, "orbital_gap_eV": 4.99, "zero_point_energy_kJ_per_mol": 670.9, "entropy_at_298_K_J_per_mol_K": 586, "strongest_harmonic_infrared_bands_[cm⁻¹,km/mol]": [[1302, 328], [1358, 134], [3054, 117], [3137, 97], [3142, 121]], "atoms_Å": "W 0.000 0.000 0.000; C 0.369 4.031 0.250; C -0.706 3.044 -0.203; C -1.979 3.235 0.618; C -0.991 3.226 -1.692; N -0.209 1.719 0.028; H 0.030 5.057 0.094; H 0.588 3.893 1.310; H 1.290 3.877 -0.314; H -2.748 2.528 0.305; H -2.362 4.249 0.485; H -1.776 3.075 1.677; H -0.087 3.051 -2.277; H -1.758 2.526 -2.025; H -1.341 4.241 -1.887; C -1.971 -0.612 -3.246; C -2.358 -0.976 -1.815; C -2.721 -2.457 -1.723; C -3.527 -0.118 -1.338; N -1.223 -0.751 -0.968; H -2.807 -0.804 -3.921; H -1.116 -1.206 -3.572; H -1.702 0.443 -3.315; H -3.582 -2.675 -2.358; H -2.968 -2.726 -0.696; H -1.882 -3.074 -2.048; H -3.280 0.942 -1.407; H -3.771 -0.349 -0.300; H -4.408 -0.307 -1.953; Br 2.129 -0.443 -1.085; Br -0.313 -0.795 2.275"}}, {"species": "W(NtBu)2Br", "name": "bromobis(tert-butylimido)tungsten", "formula": "C8H18BrN2W", "spin": "doublet", "⟨S²⟩_in_ωB97M-V": 0.762, "starts_relaxed": {"by the learned potential": 32, "by DFT, until clearly higher": 2}, "in_PBE0-D3(BJ)": {"bonds_to_the_centre": [{"ligand": "NtBu", "count": 2, "distances_Å": {"W–N": 1.741}, "bond_order": 1.94, "relaxed_force_constant_N_per_m": 758, "ligand's_intrinsic_charge_e": -0.35}, {"ligand": "Br", "count": 1, "distances_Å": {"W–Br": 2.451}, "bond_order": 0.75, "relaxed_force_constant_N_per_m": 198, "ligand's_intrinsic_charge_e": -0.44}], "angles_degrees": {"Br–W–N": [121], "N–W–N": [113]}, "centre's_charge_e": {"intrinsic": 1.13, "Bader": 1.99}, "centre's_intrinsic_spin_population": 1.18, "dipole_moment_D": 3.02, "highest_filled_level_eV": -6.58, "orbital_gap_eV": 3.99, "zero_point_energy_kJ_per_mol": 666.7, "entropy_at_298_K_J_per_mol_K": 571, "strongest_harmonic_infrared_bands_[cm⁻¹,km/mol]": [[1300, 345], [1356, 116], [3051, 132], [3134, 106], [3139, 139]], "atoms_Å": "W 0.000 0.000 0.000; C 1.240 1.143 -3.406; C 2.012 0.296 -2.397; C 3.355 0.950 -2.079; C 2.228 -1.113 -2.945; N 1.267 0.187 -1.179; H 1.045 2.136 -2.999; H 0.284 0.674 -3.642; H 1.810 1.251 -4.331; H 3.904 0.354 -1.349; H 3.958 1.039 -2.984; H 3.205 1.948 -1.664; H 1.270 -1.590 -3.159; H 2.764 -1.726 -2.220; H 2.811 -1.073 -3.867; C -2.720 1.579 -2.248; C -2.697 0.195 -1.603; C -3.987 -0.045 -0.821; C -2.520 -0.884 -2.669; N -1.590 0.127 -0.696; H -2.819 2.352 -1.485; H -1.797 1.758 -2.800; H -3.563 1.662 -2.937; H -3.966 -1.025 -0.344; H -4.106 0.711 -0.044; H -4.852 0.001 -1.486; H -1.596 -0.724 -3.225; H -3.357 -0.863 -3.370; H -2.478 -1.872 -2.208; Br 0.378 -1.196 2.106"}}, {"species": "Br", "name": "bromine atom", "formula": "Br", "smiles": "[Br]", "spin": "doublet", "⟨S²⟩_in_ωB97M-V": 0.752}], "run_times": ["search over shapes, conformers and spins, with the learned potential OrbMol-v2, 2 runs (30 to 31 atoms): 243 to 347 s each on 4 vCPUs (AMD EPYC).", "PBE0-D3(BJ) relaxations and vibrations, in the DFT code, 2 runs (30 to 31 atoms): 957 to 1,302 s each on 16 vCPUs (AMD EPYC).", "single points in four functionals, with PBE0's charges and bond orders, in the DFT code, 2 runs (30 to 31 atoms): 345 to 450 s each on 16 vCPUs (AMD EPYC, Intel Xeon).", "PBE0-D3(BJ) relaxations and vibrations, in the DFT code (1 atoms): 7 s on 4 vCPUs (Intel Xeon).", "single points in four functionals, with PBE0's charges and bond orders, in the DFT code (1 atoms): 12 s on 4 vCPUs (Intel Xeon).", "PBE0 single points without and with spin–orbit coupling, in the DFT code, 2 runs (30 to 31 atoms): 49 to 168 s each on 16 vCPUs (AMD EPYC, Intel Xeon).", "PBE0 single points without and with spin–orbit coupling, in the DFT code (2 atoms): 3 s on 4 vCPUs (AMD EPYC).", "PBE0-D3(BJ) single points of the two unrelaxed fragments, in the DFT code (30 atoms): 38 s on 16 vCPUs (AMD EPYC)."]}